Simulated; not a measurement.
{"formula": "Ho7PtI12", "space_group": "R-3", "property": "relaxed structure and formation energy", "method": {"name": "r²SCAN+rVV10", "program": "our DFT code", "known_error": "On compounds with a large volume per atom in our tests, it missed measured formation enthalpies by 0.06 eV per atom and volumes by 1.7% on average. Its competing phases and elements may have used one too. Put on one zero, their energies agreed within 0.13 meV per atom in nine of ten, but about one magnetic run in fifty ended in another state."}, "notes": ["A learned potential took the relaxation's first steps, and DFT finished it. No distortion of lower symmetry was looked for, except any that an order of spins or orbitals brings, so the crystal may be unstable against one.", "The values with spin–orbit coupling rest on a further run, with no atom moved and the spins started along c. All the others leave it out. In our tests on six compounds, our DFT code and VASP differed by 0.01 eV per atom on average in the coupling's effect on the formation energy.", "The hull is built from a list of measured and predicted phases of these elements, in the same method. Most of those were relaxed by a learned potential and then loosely by DFT, which in a few left the potential's cell as it was.", "A label such as Ho1 counts that element's sites, in the structure's order.", "Our list of phases has no other structure of this formula, so none was compared.", "Ho is calculated as trivalent, with its 4f electrons held in the core, so their moment and levels are left out. Its PAW file is pslibrary's, regenerated with an added f projector that was set by agreement with VASP.", "Holding 4f in the core leaves false steps in formation energy from one lanthanide to the next. The energy above the hull mostly cancels these steps. A frozen 4f shell overstates the lanthanides' contraction. In our r²SCAN tests against measured cells, insulators' volumes were typically 2% too large with Pr or Nd and 1 to 2% too small with Dy to Tm, against 0.5% too large with Y, La or Lu.", "Its gap is called direct or indirect in the zone of the magnetic cell, which is twice as large as the crystal's primitive cell and folds its bands.", "Its values with spin–orbit coupling are our DFT code's without it, plus the changes that VASP finds in r²SCAN, since our DFT code can't add it with our PAW files that hold 4f electrons in the core.", "r²SCAN+rVV10 can choose the wrong magnetic order, or give one to a crystal that really has none."], "caution": "Some of these results are doubtful; see the notes after them.", "values": {"formation_energy_eV_per_atom": -1.49, "energy_above_hull_meV_per_atom": 7, "band_gap_eV": 0.21, "gap_is_direct": false, "least_direct_gap_eV": 0.28, "density_g_per_cm3": 6.68, "volume_Å3_per_atom": 35.72, "magnetic_order_without_4f_moments": "antiferromagnetic", "kind_of_order_is_decided_in_this_method": true, "net_moment_without_4f_moments_μB_per_formula_unit": 0.0, "formation_energy_with_spin_orbit_eV_per_atom": -1.469, "band_gap_with_spin_orbit_eV": 0.2, "dimensions_of_bonding": 3, "is_polar": false, "nearest_neighbours_Å": {"Ho–Pt": 2.68, "Ho–I": 3.04}, "neighbours": {"Ho1": "6 I at 3.04 Å [HoI₆ octahedron, angles 87 to 93°]", "Ho2": "1 Pt at 2.68 Å and 5 I at 3.09 to 3.24 Å", "Pt": "6 Ho at 2.68 Å [octahedron]", "I1": "3 Ho (1 at 3.09, 1 at 3.14 and 1 at 3.24 Å)", "I2": "3 Ho (1 at 3.04, 1 at 3.13 and 1 at 3.14 Å)"}, "shortest_distances_of_other_pairs_Å": {"Ho–Ho": 3.79}, "lowest_mixture_of_other_formulas": [{"formula": "Ho6PtI10", "space_group": "P-1", "share_of_atoms": 0.85, "formation_energy_eV_per_atom": -1.504, "structure_is_by_analogy": true}, {"formula": "HoI2", "space_group": "R3m", "share_of_atoms": 0.15, "formation_energy_eV_per_atom": -1.454, "structure_is_from": "Alexandria"}], "energy_above_that_mixture_meV_per_atom": 7}, "measured": ["Measured: density 6.452 g/cm³ (single crystal, 293 K, X-ray density, single-crystal X-ray diffraction)."], "structure": {"cell": {"a": 15.391, "c": 10.447}, "sites": [["Ho", "3a", 0, 0, 0], ["Ho", "18f", 0.0446, 0.1593, 0.3516], ["Pt", "3b", 0, 0, 0.5], ["I", "18f", 0.0184, 0.5865, 0.161], ["I", "18f", 0.0524, 0.1858, 0.8417]], "relaxed_in": "r²SCAN+rVV10", "before_relaxation": {"source": "a calculated one from the Materials Project", "space_group": "R-3", "cell": {"a": 15.573, "c": 10.619}, "sites": [["Ho", "3a", 0, 0, 0], ["Ho", "18f", 0.0442, 0.1582, 0.3542], ["Pt", "3b", 0, 0, 0.5], ["I", "18f", 0.0191, 0.5851, 0.1602], ["I", "18f", 0.0511, 0.182, 0.8396]]}}, "notes_on_the_results": {"notes": ["Its only moments lie outside the 4f shells of Ho. The real crystal's order would be set by the 4f moments, which are left out.", "Through its 6 I, Ho1 shares edges with 6 Ho. Through its 5 I, Ho2 shares edges with 2 Ho, and corners with 6 Ho (Ho–I–Ho 75 to 173°). That count leaves out Pt.", "The formation energy is relative to hcp Ho (taken without spin, though weak 5d moments would lower that metal by about 20 meV per atom in r²SCAN with 4f frozen), fcc Pt and solid I₂.", "The spins lie 9.5 Å or more apart and hardly couple, so they would be paramagnetic at all but the lowest temperatures.", "In VASP's r²SCAN, the gap with spin–orbit coupling is 0.20 eV, against 0.21 eV without it. Spin–orbit coupling changes the gap by at most a third, and on average narrows the direct gaps by under a third of the least one, so the bands are taken not to be inverted by it. Its band edges weren't searched for again with spin–orbit coupling, so its gap with that may be too wide.", "In r²SCAN+rVV10, a gap as narrow as this crystal's is often half the real one, or less."]}, "run_times": {"relaxation_and_ground_state": ["The learned potential PET-OMat, first guess at the structure, which DFT may not use (20 atoms): 18 s on 4 vCPUs (AMD EPYC).", "Our DFT code, r²SCAN+rVV10 single point, 3 runs (20 atoms, 3×3×3 k-mesh): from 11 s (light settings) to 58 s (spin-polarised, light settings) on 4 vCPUs, summing to 1.8 min.", "Our DFT code, r²SCAN+rVV10 single point (20 atoms, 4×4×4 k-mesh, spin-polarised): 4 s on one H100 GPU.", "Our DFT code, r²SCAN+rVV10 single point, 4 runs (spin-polarised, light settings): from 20 s (20 atoms, 32 k-points) to 41 s (40 atoms, 16 k-points) on 16 vCPUs (AMD EPYC), summing to 2.0 min.", "Our DFT code, r²SCAN+rVV10 relaxation, 4 runs (spin-polarised): from 31 s (20 atoms, 4×4×4 k-mesh, 2 steps) to 1.7 min (40 atoms, 32 k-points, 2 steps) on 16 vCPUs, summing to 5.1 min.", "Our DFT code, r²SCAN+rVV10 single point with band energies (40 atoms, 32 k-points, bands at 65 k-points, spin-polarised): 9 s on one H100 GPU.", "Our DFT code, r²SCAN+rVV10 single point with band energies, 2 runs (40 atoms, 32 k-points, spin-polarised): 1.8 min (bands at 38 k-points) and 3.8 min (bands at 15 k-points) on 16 vCPUs."]}}